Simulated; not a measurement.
{"formula": "Ba3SrMg4F16", "space_group": "Cm", "property": "orbital make-up of the electronic states", "method": {"name": "r²SCAN, with Löwdin's projections of the states", "program": "our DFT code", "known_error": "In our tests on 61 crystals, our DFT code and VASP agreed within 0.05 eV on a centre and 1 point on a share nine times in ten, but another choice of orbitals often changes a share by 10 to 60% of itself, and typically moves a centre by 0.1 eV, or by 0.3 for an early metal's d and 0.7 for a metal's p."}, "notes": ["Our DFT code projects the states on free atoms' orbitals, made orthogonal by Löwdin's method, and our own script averages over energy, so counts and shares are approximate.", "A shell's centre is the mean energy of the middle 80% of its filled states, over all its element's atoms, and its marks are the means around their 10% and 90% points. Its count includes its share of the bonds, so a formally empty shell has one too.", "What a shell has below the lowest energy that is counted, as in the 2s bands of N, O and F, is left out, so its count can be short.", "Energies are from the valence-band top, and states are counted down to −12 eV, or −17 for Ba 5p. A shell may have gaps between its marks, so its centre is a mean and needn't be a level. Weight in a distant band can pull a mark far out, and the centre too.", "The shares of the highest filled and the lowest empty state are means over any states that are degenerate with them. Those within 0.3 eV can differ, since a flatter band nearby can outweigh that state.", "The empty d shells of Ba and Sr are projected on for the shares, and not for the counts.", "The d shells of Ba and Sr are wide enough to take in part of the neighbours' states, so their weight in the filled states can be too high.", "These states are calculated without spin–orbit coupling, which would split Ba 5p.", "The remaining notes are on the crystal's structure and ground state.", "The gap of a halide in r²SCAN is typically 25 to 35% too narrow, by our tests."], "caution": "Some of these results are doubtful; see the notes after them.", "values": {"filled_shells": {"Ba 5p": {"electrons_per_atom": 5.9, "centre_eV": -8.27, "lower_mark_eV": -8.4, "upper_mark_eV": -6.8}, "F 2p": {"electrons_per_atom": 5.8, "centre_eV": -1.17, "lower_mark_eV": -2.5, "upper_mark_eV": -0.3}}, "shares_within_0.3_eV_of_the_valence_band_top_percent": {"F 2p": 97, "the rest": 2}, "shares_within_0.3_eV_of_the_conduction_band_bottom_percent": {"Ba 5d": 8, "F 2p": 2, "Sr 4d": 2, "the rest": 88}, "shares_of_the_highest_filled_state_percent": {"F 2p": 99, "the rest": 1}, "shares_of_the_lowest_empty_state_percent": {"Ba 5d": 6, "Sr 4d": 2, "F 2p": 1, "the rest": 91}}, "structure": {"cell": {"a": 18.437, "b": 4.078, "c": 11.54, "beta": 128.23}, "sites": [["Ba", "2a", 0, 0, 0], ["Ba", "2a", 0.0045, 0, 0.5017], ["Ba", "2a", 0.2978, 0, 0.0508], ["Sr", "2a", 0.3107, 0, 0.5657], ["Mg", "2a", 0.5651, 0, 0.7959], ["Mg", "2a", 0.5645, 0, 0.2948], ["Mg", "2a", 0.7357, 0, 0.2246], ["Mg", "2a", 0.7368, 0, 0.7118], ["F", "2a", 0.0662, 0, 0.2939], ["F", "2a", 0.0724, 0, 0.7984], ["F", "2a", 0.2303, 0, 0.212], ["F", "2a", 0.2334, 0, 0.6995], ["F", "2a", 0.4524, 0, 0.5863], ["F", "2a", 0.4513, 0, 0.0855], ["F", "2a", 0.4791, 0, 0.8396], ["F", "2a", 0.482, 0, 0.3459], ["F", "2a", 0.6193, 0, 0.1908], ["F", "2a", 0.6258, 0, 0.6991], ["F", "2a", 0.6745, 0, 0.0031], ["F", "2a", 0.676, 0, 0.4977], ["F", "2a", 0.8095, 0, 0.4383], ["F", "2a", 0.8153, 0, 0.9257], ["F", "2a", 0.846, 0, 0.2355], ["F", "2a", 0.8474, 0, 0.7217]], "relaxed_in": "r²SCAN", "starting_structure": "a calculated one from the Materials Project"}, "ground_state": {"method": "r²SCAN", "program": "our DFT code", "energy_above_hull_meV_per_atom": 14, "magnetic_order": "none"}, "notes_on_the_results": {"notes": ["The highest energy at which Ba 5p holds most of the states is −7.98 eV, and the next band begins 4.45 eV above that.", "The rest of the states lies in shells that aren't named, such as most elements' outer s, or in no orbital, as between the atoms. At the conduction-band bottom it is so large that the named shells are a poor description. Most metals' empty p shells aren't projected on, so their neighbours' counts and shares take in part of that weight."]}, "run_times": {"this_property": ["Our DFT code, r²SCAN single point with density of states, 2 runs (24 atoms, 7×7×7 k-mesh, 15×15×15 k-mesh for the density of states): 13 to 14 min each on 16 vCPUs (AMD EPYC).", "Of these, the runs added for the analysis of the shells (methods run: r²SCAN) used 3.7 vCPU-hours.", "Of these, the runs added for the analysis of the band edges (methods run: r²SCAN) used 3.6 vCPU-hours.", "A calculation may also rest on runs that weren't added for it."]}}